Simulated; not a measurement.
{"formula": "Rb3AcBi2Se6", "space_group": "C2/m", "property": "band gap", "method": {"name": "HSE06, without phonons or spin–orbit coupling, but for the values that name the coupling", "program": "dft", "known_error": "In our tests on 56 compounds of Tl, Pb or Bi, HSE06 without spin–orbit coupling missed the measured gap by 0.5 eV on average, and was usually too wide."}, "notes": ["The change that spin–orbit coupling makes to the gap is from HSE06 made self-consistent with it.", "In our tests on 16 gaps under 4 eV, HSE06 with the coupling was 0.2 eV narrower than measured on average, and it can be 1 eV narrower in an ionic crystal.", "Coordinates of k are in the reciprocal axes of the conventional cell."], "values": {"band_gap_eV": 2.73, "gap_type": "direct", "valence_top_at": "zone-boundary point k = (0, 0, 0.5)", "conduction_bottom_at": "zone-boundary point k = (0, 0, 0.5)", "least_direct_gap_eV": 2.73, "band_gap_with_spin_orbit_eV": 2.08, "gap_type_with_spin_orbit": "indirect, but nearly direct", "least_direct_gap_with_spin_orbit_eV": 2.1}, "structure": {"cell": {"a": 7.586, "b": 13.143, "c": 8.344, "beta": 107.69}, "sites": [["Rb", "2a", 0, 0, 0], ["Rb", "4g", 0, 0.3352, 0], ["Bi", "4h", 0, 0.1669, 0.5], ["Ac", "2d", 0, 0.5, 0.5], ["Se", "4i", 0.2229, 0, 0.7071], ["Se", "8j", 0.2425, 0.3267, 0.7076]], "relaxed_in": "r²SCAN+rVV10", "starting_structure": "a calculated one from the Alexandria database"}, "ground_state": {"method": "r²SCAN+rVV10", "program": "dft", "energy_above_hull_meV_per_atom": 3, "band_gap_eV": 2.43, "band_gap_with_spin_orbit_eV": 1.81, "magnetic_order": "none"}, "notes_on_the_results": {"notes": ["The valence bands are as high at the zone-boundary point k = (0, 1, 0.5), to within 0.01 eV."]}, "run_times": {"this_property": ["HSE06 single point with band energies, 2 runs (12 atoms): 17 s (12 k-points, bands at 2 k-points) and 51 s (3×3×3 k-mesh, bands at 6 k-points) on 32 vCPUs (Intel Xeon).", "HSE06+SOC single point with band energies (12 atoms, 12 k-points, bands at 2 k-points): 10 min on 32 vCPUs (Intel Xeon).", "Together these used 6.0 vCPU-hours."]}}